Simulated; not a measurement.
{"formula": "Tl2CuCl3F", "space_group": "Cmmm", "property": "effective masses", "method": {"name": "r²SCAN without spin–orbit coupling or phonons, as the bare bands' conductivity masses, averaged over each edge's carriers at 300 K", "program": "The DFT code and BoltzTraP2 26.3.1"}, "notes": ["The layers lie in the ac plane.", "A carrier's mass is the harmonic mean over directions.", "The distance to the next band is the least at one k-point, among the states within 0.1 eV of the edge.", "The moments are held in their order, which a real crystal may have lost at 300 K. Another order, even of nearly the same energy, can halve or double a heavy mass.", "Values are capped at 50 mₑ. A heavier mass is only rough, and the interpolation's noise can make it far too light.", "The remaining notes are on the crystal's structure and ground state.", "r²SCAN binds monovalent Cu in halides too weakly against divalent Cu and the metal, by 0.3 to 0.5 eV for each Cu atom in our tests against measurement. So it makes the real CuCl, CuBr and CuI unstable, and halides with less Cu too stable.", "r²SCAN can choose the wrong magnetic order, or give one to a crystal that really has none."], "caution": "Some of these results are doubtful; see the notes after them.", "values": {"electron_mass_mₑ": 8.2, "electron_masses_by_direction_mₑ": {"along c": 3.4, "along b": 17, "along a": "over 50"}, "electron_mass_within_layers_mₑ": 6.5, "electron_density_of_states_mass_mₑ": 13, "effective_density_of_conduction_states_at_300_K_per_cm3": 1.2e+21, "distance_to_the_next_conduction_band_of_its_spin_eV": 1.94, "hole_mass_mₑ": 1.4, "hole_masses_by_direction_mₑ": {"along a": 0.6, "along b": 4.1, "along c": 4.3}, "hole_mass_within_layers_mₑ": 1.1, "hole_density_of_states_mass_mₑ": 2.5, "effective_density_of_valence_states_at_300_K_per_cm3": 9.8e+19, "distance_to_the_next_valence_band_of_its_spin_eV": 0.36}, "structure": {"cell": {"a": 5.46, "b": 15.225, "c": 3.88}, "sites": [["Tl", "4i", 0, 0.1544, 0], ["Cu", "2c", 0.5, 0, 0.5], ["Cl", "2d", 0, 0, 0.5], ["Cl", "4j", 0, 0.3482, 0.5], ["F", "2b", 0.5, 0, 0]], "relaxed_in": "r²SCAN", "starting_structure": "a calculated one from the Alexandria database"}, "ground_state": {"method": "r²SCAN", "program": "dft", "energy_above_hull_meV_per_atom": 7, "magnetic_order": "antiferromagnetic"}, "notes_on_the_results": {"notes": ["Electrons: 3.39 mₑ along c, 17.1 along b and 69 along a, with a harmonic mean of 8.16. Within the layers the mass runs from 3.39 mₑ along c to 69 along a, with a harmonic mean of 6.47, or 6.35 with the heavier counted as 50. Their density-of-states mass, with all bands and valleys, is 12.9 mₑ. At the edge's own wavevector, the next band of its spin lies 3.60 eV higher. Among the states within 0.1 eV of the edge, that vertical distance falls to about 1.94 eV.", "The gap of these bands, 0.69 eV, is well under HSE06's, 2.50, but HSE06 can overstate the gaps of such compounds, so either may be the nearer.", "The magnetic cell is twice as large as the crystal's primitive cell. That folds the bands, so the next band can be the same one, brought from another wavevector.", "The remaining notes are on the crystal's structure and ground state.", "The crystal's relaxation began in space group Immm with 7 atoms in the primitive cell, and didn't keep that symmetry.", "The pattern of the opposed spins is in doubt, since the order that was lowest in rougher runs seems to lack a change of structure by which the ground state gained.", "Without a U, the gap in r²SCAN of a compound with moments on an open d shell can be several times too narrow."], "on_the_method": {"known_error": "We have no test on magnets or on bands as narrow as its electrons', whose masses depend strongly on the functional, and whose real carriers often hop as small polarons."}}, "run_times": {"this_property": ["r²SCAN single point with band energies, 5 runs (14 atoms, 135 k-points, spin-polarised): from 16 s (bands at 289 k-points) to 56 s (bands at 320 k-points) on 16 vCPUs, summing to 2.7 min.", "BoltzTraP2, band interpolation and Boltzmann transport (14 atoms, 6 bands, 561 irreducible k-points): 4 s on 4 vCPUs (AMD EPYC).", "Together these used 44 vCPU-minutes."]}}